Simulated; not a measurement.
{"material": "Im-3m W(111) on Fd-3m Pd₁₃Te₃(111)", "family": "joints between two conductors", "design": {"substrate": "Pd13Te3", "film": "W", "fit": 1}, "method": "One abrupt interface between two stoichiometric slabs in vacuum, at 0 K, with the film strained to the substrate. Indices are on the axes of each space group's standard setting. Each crystal was relaxed beforehand in r²SCAN+rVV10 in VASP. The learned potential PET-MAD ranked its faces and endings, and with D3 chose the arrangement, and but for magnetic metals and some other magnets set the film's thinning and inner displacements and each slab's far face, which DFT holds as they are. r²SCAN+rVV10 in our DFT code (PAW, 480 eV, dipole correction) relaxed up to 6 Å on each side of the interface, and the same atoms of each slab alone, for up to three pairs of endings. The values are those of the pair with the highest work of separation less the cost of its two cuts, which is the potential's less what the bare slabs gain in DFT.", "check_against_measurements": {"summary": "The works were compared with published values for 30 pairs. The 6 pairs of solid elements, whose values rest on estimated surface energies, were 0.27 J/m² off (root mean square), but the 24 of a metal on a carbide, nitride or boride, mostly measured as liquid drops and then raised by 28% (the median by which the solid metals' calculated surface energies exceed their liquids' measured surface tensions), were 1.3 J/m² too high on average, and their differences hardly beat predicting none (1.15 against 1.26 J/m²). The work functions of 41 faces, nearly all of elements, were 0.31 eV off, and 0.11 eV too low on average. Works between other compounds, and the distance, are unchecked. About a fifth of the library was added after this comparison: most of its magnets, ordered alloys and semimetals, every crystal of over 24 atoms, and those with Pr, Nd or a noble gas.", "properties": {"work of separation": {"bar": "missed, with an error in a change of 1.18 J/m², against a bar of 0.45 and 1.44 for predicting no change", "least_change_taken_as_resolved": "1.45 J/m²"}, "contact potential": {"bar": "missed, with an error in a change of 0.41 eV, against a bar of 0.30 and 0.82 for predicting no change", "least_change_taken_as_resolved": "0.45 eV"}}}, "warnings": ["Only those faces of Pd₁₃Te₃ that have small cells were tried, so it may have one of lower energy.", "Nothing tests how far the two crystals would react in time, or whether this interface could be grown. Other faces, endings or oxygen contents can give very different values."], "substrate": {"formula": "Pd13Te3", "space_group": "Fd-3m", "lattice_lengths_A": [12.745, 12.745, 12.745], "face": "(111)", "cells_in_the_ending": 1, "outer_planes_before_relaxing": "Pd₄, Pd₃Te at 0.8 Å, Pd₃Te at 1.8 Å, Pd₃Te at 2.8 Å", "on_the_relaxed_bare_face": "each element's outermost atom lies at a depth of 0.0 Å for Pd and 0.6 Å for Te", "bare_work_function_eV": 4.66}, "film": {"formula": "W", "space_group": "Im-3m", "lattice_lengths_A": [3.159, 3.159, 3.159], "face": "(111)", "cells_in_the_ending": 1, "outer_planes_before_relaxing": "W, W at 0.9 Å, W at 1.8 Å, W at 2.7 Å", "note": "The lattice lengths are the unstrained crystal's, and the bare levels the strained film's.", "bare_work_function_eV": 4.24}, "fit": "4 cells of W(111) on 1 of Pd₁₃Te₃(111), with [01-1] along [10-1], in 70.3 Å² and 116 atoms; the film is strained by +0.9% and +0.9% in the plane and −0.5% along its normal", "values": {"work_of_separation_J_per_m2": 5.09, "shortest_distance_across_A": 2.64, "contact_potential_eV": -0.42}, "standard_errors": {}, "definitions": {"work_of_separation_J_per_m2": "The energy to part the interface into two relaxed slabs, with the film still strained.", "shortest_distance_across_A": "The shortest distance between an atom of the substrate and one of the film.", "contact_potential_eV": "The film's work function less the substrate's, on the bare faces that join."}, "search": ["the learned potential PET-MAD, with D3's dispersion, relaxed 48 placings of 3 pairs of endings, and has a work of separation of 5.40 J/m² for this one", "Pd₁₃Te₃ ends, before relaxing and in one cell of its face, in Pd₄, Pd₃Te at 0.8 Å, Pd₃Te at 1.8 Å, Pd₃Te at 2.8 Å"], "other_endings": ["in the same DFT with Pd₁₃Te₃ ending in Pd, Pd₄ at 1.0 Å, Pd₃Te at 1.8 Å, Pd₃Te at 2.8 Å (the cut goes through a plane of Pd₄, and leaves it partly filled, with Pd), which ranks 0.32 J/m² behind: contact potential −0.45 eV and work of separation 4.81 J/m², with a bare work function of 4.69 eV for Pd₁₃Te₃ and W–Pd nearest across (its joined cell's furthest atom, of Pd, moved 1.53 Å; less sure, for a rearranged joined cell)", "in the same DFT with Pd₁₃Te₃ ending in Pd₄, PdTe₃ at 0.9 Å, Pd₄ at 1.8 Å, Pd₄ at 2.9 Å, which ranks 0.75 J/m² behind: contact potential −0.36 eV and work of separation 4.34 J/m², with a bare work function of 4.60 eV for Pd₁₃Te₃ and W–Pd nearest across (its joined cell's furthest atom, of W, moved 0.21 Å)"], "bonding": "shortest distance across 2.64 Å (W–Pd, the film's atom first); contacts within 1.17 times their covalent radii and 0.7 Å of both atoms' shortest: W–Pd 61.1 per nm² at 2.64–3.25 Å, W–Te 7.1 per nm² at 2.80–3.37 Å", "structure": {"cell_A": [[9.012, 0.0, 0.0], [-4.506, 7.804, 0.0], [0.0, 0.0, 38.4]], "symbols": "Pd Pd Pd Pd Pd Te Te Te Pd Pd Pd Pd Pd Pd Pd Pd Pd Pd Pd Te Pd Pd Pd Te Te Pd Pd Pd Pd Pd Pd Pd Pd Pd Pd Pd Pd Te Te Te Pd Pd Pd Pd Pd Pd Pd Pd Pd Pd Pd Te Pd Pd Pd Te Te Pd Pd Pd Pd Pd Pd Pd W W W W W W W W W W W W W W W W W W W W W W W W W W W W W W W W W W W W W W W W W W W W W W W W W W W W", "substrate_atoms": 64, "positions_from_the_learned_potential_A": [[4.51, 2.61, 6.69], [-2.23, 6.5, 6.7], [0.01, 2.64, 6.7], [2.24, 6.5, 6.7], [0.0, 0.01, 7.47], [2.25, 3.91, 7.18], [-2.24, 3.91, 7.18], [0.01, 7.8, 7.18], [6.68, 1.35, 8.04], [4.51, 5.12, 8.04], [2.34, 1.35, 8.04], [0.0, 5.21, 8.21], [-2.43, 6.61, 9.31], [2.44, 6.61, 9.31], [0.01, 2.39, 9.3], [4.51, 2.6, 9.37], [0.0, 7.7, 9.86], [2.16, 3.96, 9.86], [-2.16, 3.96, 9.86], [0.0, 0.0, 10.09], [6.75, 1.31, 10.96], [2.27, 1.31, 10.96], [4.51, 5.19, 10.96], [0.0, 5.2, 10.95], [4.51, 2.6, 11.89], [0.0, 2.73, 11.98], [-2.14, 6.44, 11.98], [2.14, 6.44, 11.98], [0.0, 0.0, 12.57], [2.44, 3.79, 12.73], [6.57, 3.79, 12.73], [4.51, 0.22, 12.73], [-0.0, 5.2, 13.73], [6.87, 1.23, 13.82], [4.51, 5.34, 13.82], [2.14, 1.23, 13.82], [4.51, 2.6, 14.65], [-2.25, 6.5, 14.65], [2.25, 6.5, 14.65], [-0.0, 2.6, 14.65], [2.16, 3.95, 15.47], [-0.0, 7.7, 15.47], [-2.16, 3.95, 15.47], [0.0, 0.0, 15.55], [6.59, 1.39, 16.54], [2.41, 1.39, 16.54], [4.5, 5.01, 16.54], [-0.0, 5.2, 16.55], [-0.0, 2.5, 17.34], [-2.34, 6.55, 17.34], [2.34, 6.55, 17.34], [4.5, 2.6, 17.34], [2.28, 3.88, 18.39], [6.72, 3.88, 18.38], [4.5, 0.04, 18.39], [4.5, 7.8, 18.24], [-0.01, 5.2, 19.06], [4.5, 5.33, 19.3], [6.87, 1.24, 19.3], [2.13, 1.24, 19.29], [4.5, 2.6, 20.0], [-2.13, 6.43, 20.18], [2.12, 6.43, 20.18], [-0.0, 2.75, 20.18], [4.5, 0.0, 31.71], [2.25, 6.51, 30.93], [6.76, 1.3, 30.11], [6.75, 3.9, 29.2], [2.25, 6.5, 28.27], [6.75, 1.3, 27.37], [-0.01, 7.8, 26.45], [2.24, 6.5, 25.55], [6.75, 1.3, 24.65], [-0.0, 7.8, 23.73], [2.26, 6.5, 22.87], [6.76, 1.29, 21.94], [4.51, 0.07, 21.13], [6.75, 3.9, 31.71], [-0.0, 2.6, 30.93], [-0.0, 5.2, 30.11], [4.5, 0.0, 29.2], [-0.01, 2.6, 28.27], [-0.01, 5.2, 27.37], [6.75, 3.9, 26.45], [-0.01, 2.6, 25.55], [-0.01, 5.2, 24.63], [6.75, 3.9, 23.73], [-0.0, 2.59, 22.87], [-0.01, 5.2, 21.89], [6.7, 3.86, 21.13], [9.01, 0.0, 31.71], [-2.26, 6.51, 30.93], [2.25, 1.3, 30.11], [2.25, 3.9, 29.2], [-2.26, 6.5, 28.27], [2.25, 1.3, 27.37], [4.5, 7.8, 26.45], [-2.26, 6.5, 25.55], [2.25, 1.3, 24.65], [4.5, 7.8, 23.73], [-2.26, 6.5, 22.87], [2.24, 1.29, 21.94], [4.5, 7.8, 21.05], [2.25, 3.9, 31.71], [4.5, 2.6, 30.93], [4.5, 5.2, 30.11], [9.01, 0.0, 29.2], [4.5, 2.6, 28.27], [4.5, 5.2, 27.37], [2.24, 3.9, 26.45], [4.5, 2.6, 25.55], [4.5, 5.2, 24.65], [2.25, 3.9, 23.73], [4.5, 2.6, 22.84], [4.5, 5.21, 21.94], [2.31, 3.87, 21.13]], "relaxed_positions_A": [[4.51, 2.61, 6.69], [-2.23, 6.5, 6.7], [0.01, 2.64, 6.7], [2.24, 6.5, 6.7], [0.0, 0.01, 7.47], [2.25, 3.91, 7.18], [-2.24, 3.91, 7.18], [0.01, 7.8, 7.18], [6.68, 1.35, 8.04], [4.51, 5.12, 8.04], [2.34, 1.35, 8.04], [0.0, 5.21, 8.21], [-2.43, 6.61, 9.31], [2.44, 6.61, 9.31], [0.01, 2.39, 9.3], [4.51, 2.6, 9.37], [0.0, 7.7, 9.86], [2.16, 3.96, 9.86], [-2.16, 3.96, 9.86], [0.0, 0.0, 10.09], [6.75, 1.31, 10.96], [2.27, 1.31, 10.96], [4.51, 5.19, 10.96], [0.0, 5.2, 10.95], [4.51, 2.6, 11.89], [0.0, 2.73, 11.98], [-2.14, 6.44, 11.98], [2.14, 6.44, 11.98], [0.0, 0.0, 12.57], [2.44, 3.79, 12.73], [6.57, 3.79, 12.73], [4.51, 0.22, 12.73], [0.0, 5.2, 13.73], [6.87, 1.23, 13.82], [4.51, 5.34, 13.82], [2.14, 1.23, 13.82], [4.51, 2.6, 14.65], [-2.25, 6.5, 14.65], [2.25, 6.5, 14.65], [0.0, 2.6, 14.65], [2.16, 3.96, 15.48], [-0.0, 7.68, 15.48], [-2.15, 3.96, 15.48], [-0.01, 0.01, 15.56], [6.57, 1.41, 16.52], [2.44, 1.4, 16.55], [4.51, 4.99, 16.55], [0.01, 5.2, 16.6], [-0.0, 2.46, 17.33], [-2.36, 6.56, 17.33], [2.37, 6.57, 17.33], [4.51, 2.59, 17.4], [2.26, 3.89, 18.4], [6.74, 3.9, 18.39], [4.5, 0.01, 18.39], [4.51, 7.8, 18.3], [0.0, 5.2, 19.1], [4.5, 5.31, 19.33], [6.86, 1.24, 19.3], [2.15, 1.24, 19.33], [4.51, 2.59, 20.06], [-2.12, 6.43, 20.23], [2.12, 6.44, 20.24], [-0.01, 2.74, 20.24], [4.51, -0.0, 31.74], [2.26, 6.5, 30.96], [6.76, 1.3, 30.14], [6.76, 3.9, 29.23], [2.25, 6.5, 28.3], [6.76, 1.3, 27.4], [-0.0, 7.8, 26.48], [2.24, 6.5, 25.57], [6.75, 1.3, 24.68], [-0.0, 7.81, 23.75], [2.25, 6.51, 22.89], [6.76, 1.29, 21.96], [4.5, 0.1, 21.11], [6.76, 3.9, 31.74], [0.0, 2.6, 30.96], [0.0, 5.2, 30.14], [4.51, -0.0, 29.23], [-0.0, 2.6, 28.3], [-0.0, 5.2, 27.4], [6.75, 3.9, 26.48], [-0.0, 2.6, 25.57], [-0.01, 5.2, 24.67], [6.75, 3.9, 23.74], [-0.01, 2.59, 22.89], [-0.01, 5.2, 21.94], [6.67, 3.85, 21.11], [9.01, -0.0, 31.74], [-2.25, 6.5, 30.96], [2.26, 1.3, 30.14], [2.25, 3.9, 29.23], [-2.25, 6.5, 28.3], [2.25, 1.3, 27.4], [4.5, 7.8, 26.48], [-2.25, 6.5, 25.57], [2.25, 1.3, 24.68], [4.5, 7.8, 23.75], [-2.27, 6.51, 22.89], [2.23, 1.29, 21.97], [4.5, 7.81, 21.1], [2.25, 3.9, 31.74], [4.51, 2.6, 30.96], [4.51, 5.2, 30.14], [9.01, -0.0, 29.23], [4.5, 2.6, 28.3], [4.5, 5.2, 27.4], [2.25, 3.9, 26.48], [4.5, 2.6, 25.57], [4.5, 5.2, 24.68], [2.25, 3.9, 23.74], [4.49, 2.6, 22.86], [4.5, 5.22, 21.97], [2.33, 3.85, 21.11]], "largest_force_eV_per_A": 0.053}, "run_times": ["structure search with the learned potential PET-MAD and D3 (116 atoms): 342 s on 16 vCPUs (AMD EPYC).", "r²SCAN+rVV10 relaxation of a slab in our DFT code, 7 runs (52 to 116 atoms): 56 to 360 s each on 16 vCPUs (AMD EPYC, Intel Xeon).", "r²SCAN+rVV10 single point of a slab in our DFT code, 7 runs (52 to 116 atoms): 20 to 409 s each on 16 vCPUs (AMD EPYC, Intel Xeon)."]}